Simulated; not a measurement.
{"formula": "AcTeF", "space_group": "P-6m2", "property": "relaxed structure and formation energy", "method": {"name": "r²SCAN+rVV10", "program": "dft", "known_error": "On compounds with a large volume per atom in our tests, it missed measured formation enthalpies by 0.06 eV per atom and volumes by 1.7% on average."}, "notes": ["A learned potential took the relaxation's first steps, and DFT finished it. No distortion of lower symmetry was looked for, except any that an order of spins or orbitals brings, so the crystal may be unstable against one.", "The values with spin–orbit coupling rest on a further run, with no atom moved. All the others leave it out.", "The hull is built from a list of measured and predicted phases of these elements, in the same method. Most of those were relaxed by a learned potential and then loosely by DFT, which in a few left the potential's cell as it was.", "The formation energy is relative to fcc Ac, trigonal Te and F₂ molecules.", "Our list of phases has no other structure of this formula, so none was compared.", "Actinium has no stable isotope, so this crystal is radioactive.", "The gap in r²SCAN+rVV10 is typically 20 to 30% too narrow, by our tests.", "With spin–orbit coupling a gap in r²SCAN+rVV10 is usually too narrow, so it needn't be nearer the real one than the gap without."], "structure": {"cell": {"a": 4.429, "c": 4.65}, "sites": [["Ac", "1a", 0, 0, 0], ["Te", "1d", "1/3", "2/3", 0.5], ["F", "1e", "2/3", "1/3", 0]], "relaxed_in": "r²SCAN+rVV10", "before_relaxation": {"source": "a calculated one from the Alexandria database", "space_group": "P-6m2", "cell": {"a": 4.46, "c": 4.671}, "sites": [["Ac", "1a", 0, 0, 0], ["Te", "1d", "1/3", "2/3", 0.5], ["F", "1e", "2/3", "1/3", 0]]}}, "values": {"formation_energy_eV_per_atom": -3.173, "energy_above_hull_meV_per_atom": 0, "cohesive_energy_eV_per_atom": 5.58, "band_gap_eV": 1.42, "gap_is_direct": true, "least_direct_gap_eV": 1.42, "density_g_per_cm3": 7.85, "volume_Å3_per_atom": 26.33, "magnetic_order": "none", "formation_energy_with_spin_orbit_eV_per_atom": -3.164, "band_gap_with_spin_orbit_eV": 1.13, "least_direct_gap_with_spin_orbit_eV": 1.13, "dimensions_of_bonding": 3, "is_polar": false, "nearest_neighbours_Å": {"Ac–F": 2.56, "Ac–Te": 3.46}, "neighbours": {"Ac": "3 F at 2.56 Å and 6 Te at 3.46 Å [AcF₃Te₆ tricapped trigonal prism]", "Te": "6 Ac at 3.46 Å", "F": "3 Ac at 2.56 Å"}, "lowest_mixture_of_other_formulas": [{"formula": "Ac2TeF4", "space_group": "R-3m", "share_of_atoms": 0.583, "formation_energy_eV_per_atom": -4.025, "structure_is_from": "Alexandria"}, {"formula": "Ac2Te3", "space_group": "Pnma", "share_of_atoms": 0.417, "formation_energy_eV_per_atom": -1.921, "structure_is_by_analogy": true}], "energy_above_that_mixture_meV_per_atom": -24}, "notes_on_the_results": {"notes": ["Through its 6 Te and 3 F, Ac shares faces with 8 Ac, and corners with 12 Ac.", "The relaxed crystal is itself among the listed phases, one from OQMD.", "No moments survive from a start with parallel spins.", "The band gap is direct, at Γ."]}, "run_times": {"relaxation_and_ground_state": ["The learned potential PET-MAD, first guess at the structure, which DFT may not use (3 atoms): 12 s on 4 vCPUs (Intel Xeon).", "r²SCAN+rVV10 single point, 3 runs (3 atoms): from 8 s (5×5×5 k-mesh) to 13 s (5×5×5 k-mesh, spin-polarised) on 4 vCPUs (Intel Xeon), summing to 31 s.", "r²SCAN+rVV10 relaxation (3 atoms, 5×5×5 k-mesh, 4 steps): 47 s on 4 vCPUs (Intel Xeon).", "r²SCAN+rVV10 single point with band energies, 2 runs (3 atoms, 5×5×5 k-mesh): 6 s (bands at 3 k-points) and 17 s (bands at 88 k-points) on 4 vCPUs (Intel Xeon).", "r²SCAN+rVV10+SOC single point with band energies, 2 runs (3 atoms, 5×5×5 k-mesh): 16 s (bands at 7 k-points) and 28 s (with a search for the band edges over many further k-points) on 4 vCPUs (Intel Xeon).", "Together these used 10 vCPU-minutes."]}}